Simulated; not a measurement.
{"formula": "SrGa2O4", "space_group": "Ama2", "property": "dielectric response", "method": {"name": "r²SCAN perturbation theory, at 0 K", "program": "dft", "known_error": "In our tests against measurements, in r²SCAN, electronic permittivities of main-group and closed-shell compounds were typically 4% too high (65 crystals)."}, "notes": ["The indices and the reflectance, at normal incidence, hold well below the gap and above the vibrations, and the polarisability is by Clausius and Mossotti's relation. A single permittivity is a mean over directions, and the single index and the reflectance follow from the mean electronic permittivity. The principal indices are listed lowest first, and the birefringence is their spread.", "Tensors have x along a and y in the plane of a and b, and a Born tensor is that of the atom at its site's listed position, with a row for each direction of the field. An element's sites are numbered in the structure's order.", "The listed frequencies are harmonic, at Γ and transverse, with each degenerate set given once, and a negative one is imaginary. Stability away from Γ wasn't calculated.", "The remaining notes are on the crystal's structure and ground state.", "The gap in r²SCAN is typically 20 to 30% too narrow, by our tests."], "caution": "Some of these results are doubtful; see the notes after them.", "values": {"static_permittivity": null, "electronic_permittivity": 3.15, "ionic_permittivity": null, "refractive_index": 1.77, "principal_refractive_indices": [1.757, 1.775, 1.789], "birefringence": 0.032, "reflectance_below_the_gap": 0.078, "electronic_polarisability_Å3_per_formula_unit": 10.2, "static_permittivity_tensor": null, "electronic_permittivity_tensor": [[3.09, 0, 0], [0, 3.15, 0], [0, 0, 3.2]], "born_charges_e": [{"site": "Sr", "mean": 2.48, "tensor": [[2.67, 0, 0], [0, 2.53, -0.05], [0, 0.01, 2.24]]}, {"site": "Ga", "mean": 2.65, "tensor": [[2.53, 0.1, -0.14], [0.02, 2.62, 0.27], [0.14, -0.2, 2.8]]}, {"site": "O1", "mean": -1.95, "tensor": [[-1.66, -0.49, 0], [-0.45, -2.51, 0], [0, 0, -1.68]]}, {"site": "O2", "mean": -1.96, "tensor": [[-2.68, 0, 0], [0, -1.66, -0.23], [0, -0.12, -1.54]]}, {"site": "O3", "mean": -1.94, "tensor": [[-1.7, 0.43, 0.24], [0.38, -1.8, -0.19], [0.12, -0.11, -2.31]]}], "infrared_active_frequencies_cm-1": [-49, 72, 107, 118, 136, 136, 142, 179, 185, 205, 227, 256, 265, 269, 276, 286, 298, 336, 413, 438, 453, 531, 537, 572, 663, 678, 683, 696, 752, 778], "permittivity_that_each_adds": null, "other_optical_frequencies_cm-1": [104, 127, 173, 225, 251, 445, 512, 669, 787], "highest_polar_longitudinal_frequency_cm-1": 793}, "structure": {"cell": {"a": 8.59, "b": 8.982, "c": 5.317}, "sites": [["Sr", "4b", 0.25, 0.0053, 0], ["Ga", "8c", 0.0524, 0.1767, 0.4589], ["O", "4a", 0, 0, 0.3057], ["O", "4b", 0.25, 0.2195, 0.343], ["O", "8c", 0.0544, 0.1711, 0.8029]], "relaxed_in": "r²SCAN", "starting_structure": "a calculated one from the Open Quantum Materials Database"}, "ground_state": {"method": "r²SCAN", "program": "dft", "energy_above_hull_meV_per_atom": 28, "magnetic_order": "none"}, "notes_on_the_results": {"notes": ["The static permittivity is too unsure to count as a result. A vibration at Γ is imaginary, at 49i cm⁻¹, so in r²SCAN the crystal would distort, unless zero-point motion or heat holds it. The ions' response holds only at a minimum. Moving the atoms along the vibration at 49i cm⁻¹ would lower the space group to Cc. From the electrons and the real vibrations alone, the static permittivity would be 8.92 along a, 8.80 along b and 7.77 along c, with a mean of 8.50. That leaves out a polar vibration that came out imaginary or at zero, so a real crystal's value may be far higher for a field along that vibration's dipole.", "The lowest optical vibration's kinetic energy is 58% O, 31% Ga and 11% Sr, and the highest one's 92% O.", "By site, the lowest vibration's kinetic energy is 45% O3, 31% Ga, 12% O1 and 11% Sr.", "The remaining notes are on the crystal's structure and ground state.", "The crystal lies 28 meV per atom above another structure of this formula, one from the Materials Project in space group P2_1/c."]}, "run_times": {"this_property": ["r²SCAN DFPT Γ-point phonons, permittivity and Born charges with their ground state (14 atoms, 48 k-points, further k-points of its own for the field's response): 27 s on 16 vCPUs (AMD EPYC)."]}}